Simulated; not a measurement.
{"material": "amorphous Al₅₉P₂₃Si₁₈ oxide", "nominal_atomic_percent": {"Al": 20.92, "O": 64.54, "P": 8.16, "Si": 6.38}, "how_its_cells_were_made": "The learned potential PET-MAD-S 1.6 cooled 6 melts of about 97 atoms (starting temperature 3400 to 4500 K) at 75 to 99 K/ps, with its pressure corrected to DFT's, to 45% of their starting temperature, and then to 300 K in a few ps. VASP, in r²SCAN+rVV10 without spin, then relaxed each glass's atoms and volume at 0 K. Springs kept the hot anions from pairing. So fast a quench leaves more disorder than a real glass has, and the composition may really crystallise or unmix.", "cell": "Number 4 of 6. One cell's values scatter about the glass's.", "atoms_in_the_cell": {"Al": 20, "O": 62, "P": 8, "Si": 6}, "structure": {"method": "A learned potential's quench, last relaxed in r²SCAN+rVV10 by our DFT code.", "cubic_cell_side_angstrom": 10.792, "positions_angstrom": {"Al": [[9.61, 8.22, 9.4], [0.24, 6.05, 2.2], [10.46, 7.36, 4.71], [0.71, 0.36, 2.59], [2.16, 9.85, 4.76], [5.57, 7.39, 6.5], [8.06, 1.82, 7.74], [1.19, 2.05, 5.07], [7.1, 2.27, 10.77], [6.89, 3.51, 5.31], [4.2, 3.82, 10.62], [2.96, 5.52, 2.22], [2.65, 8.4, 1.96], [10.56, 3.32, 8.96], [0.69, 8.47, 7.13], [4.19, 1.71, 1.36], [7.23, 0.42, 5.17], [1.37, 3.13, 1.01], [4.07, 9.9, 10.41], [4.69, 6.96, 0.52]], "O": [[8.9, 3.43, 8.23], [3.56, 8.39, 0.43], [1.78, 6.9, 1.97], [9.73, 5.68, 0.97], [4.44, 4.29, 8.97], [0.98, 1.56, 6.73], [2.97, 10.25, 6.28], [10.31, 7.76, 2.79], [0.6, 4.65, 8.25], [7.34, 1.93, 6.1], [8.1, 3.84, 0.22], [3.75, 2.84, 2.69], [7.94, 8.48, 9.87], [0.28, 7.37, 8.75], [0.27, 1.65, 9.04], [0.84, 1.77, 1.8], [3.43, 4.96, 3.84], [2.78, 2.8, 4.99], [5.36, 7.24, 4.82], [0.16, 6.64, 6.38], [7.15, 1.69, 9.16], [8.13, 3.95, 4.19], [5.23, 3.41, 4.7], [3.38, 0.07, 3.66], [6.36, 7.51, 0.77], [7.66, 9.91, 6.23], [2.85, 2.84, 0.21], [8.0, 1.28, 1.09], [4.0, 5.3, 0.76], [9.4, 8.67, 7.56], [10.66, 3.06, 4.63], [10.58, 3.57, 10.75], [7.97, 0.32, 3.63], [5.31, 9.3, 3.15], [3.53, 0.28, 0.7], [8.88, 7.99, 5.19], [7.67, 9.47, 1.4], [10.31, 8.58, 0.17], [5.43, 2.7, 0.42], [5.51, 0.27, 4.9], [9.64, 3.58, 2.24], [5.86, 9.72, 10.44], [0.62, 10.15, 7.95], [4.89, 6.73, 9.53], [9.86, 10.39, 2.14], [5.44, 0.88, 2.45], [6.75, 5.17, 8.98], [9.1, 5.95, 8.24], [3.52, 10.08, 8.76], [7.29, 4.63, 6.57], [1.39, 4.6, 1.94], [5.01, 5.9, 7.21], [10.33, 5.59, 3.84], [1.03, 0.44, 4.29], [4.28, 7.02, 2.37], [4.82, 8.8, 7.11], [7.23, 7.58, 7.0], [0.76, 8.74, 5.29], [3.0, 8.45, 3.83], [2.43, 8.17, 7.48], [9.45, 0.81, 7.38], [1.27, 9.54, 1.98]], "P": [[8.28, 8.54, 6.48], [5.24, 5.54, 8.66], [3.81, 3.48, 4.08], [3.42, 9.33, 7.43], [4.89, 10.78, 3.54], [9.41, 4.19, 0.86], [0.16, 0.79, 7.75], [6.94, 8.8, 0.19]], "Si": [[9.68, 4.04, 3.87], [10.71, 6.04, 7.86], [4.57, 7.93, 3.67], [10.53, 8.93, 1.69], [8.23, 0.09, 2.08], [7.98, 4.81, 7.96]]}}, "density": {"method": "The volume that VASP's r²SCAN+rVV10 gave after the learned potential's quench.", "known_error": "It was 4% from the measured density (root mean square) in 45 oxide glasses and dense films.", "g_per_cm3": 2.57}, "thermal_conductivity": {"method": "Calculated by the harmonic theory of Allen and Feldman, in r²SCAN+rVV10 without spin, by our plane-wave PAW DFT code. That relaxed the cell's atoms again at its volume, to 0.003 eV/Å, and found its force constants by perturbation theory, at 500 eV and Γ. They were interpolated to 4×4×4 wavevectors, with the long-ranged forces of the Born charges. A mode's diffusivity sums its couplings to the others by the heat flux, and we gave that sum's delta function a Gaussian's standard deviation of 1.6 meV, which is four spacings of the lower half of the modes. The modes have Bose–Einstein statistics, and the structure is frozen at every temperature. Anharmonicity, the long free paths of sound waves, any electrons' heat and a film's interfaces are left out.", "known_error": "It usually reads low, and it failed its check on films. For about 55 bulk oxide glasses at room temperature, it gave a median 0.8 of the measured value, and 0.65 to 1.1 for eight in ten. About a quarter of those were measured as diffusivities, which we multiplied by our own heat capacities. For 19 oxide and nitride films the median was 0.8 too, but that range was 0.5 to 1.6, and it predicted the changes between one laboratory's films no better than assuming none. In–Zn and In–Ga–Zn oxides read 0.45 to 0.75, and no oxide of Hf or Zr could be checked. Other temperatures are nearly unchecked, and the cold values can be much lower still, as Si₃N₄'s was at 100 K.", "at_300_k_w_per_m_k": 0.957, "along_x_y_and_z_at_300_k_w_per_m_k": [0.925, 0.941, 1.0], "by_temperature_w_per_m_k": {"100 K": 0.447, "150 K": 0.64, "200 K": 0.78, "250 K": 0.882, "300 K": 0.957, "400 K": 1.06, "500 K": 1.12, "600 K": 1.16}}, "dielectric_response": {"method": "Perturbation theory in r²SCAN+rVV10 by our DFT code, on a shifted 2×2×2 mesh, with the ions' part from the harmonic modes at Γ. One soft mode can dominate that part in a cell.", "known_error": "These weren't themselves checked against measurements. In 356 oxide cells both constants were a median 2% above those of a method in VASP, whose static constant erred by about 25% against measured oxides. That one was 1.6 to 1.8 times too high for five of nine films with much La or Zr, and only 0.4 to 0.6 of the four highest measured constants, those of Nb₂O₅, SrTa₂O₆, LaLuO₃ and a bismuth borate.", "electronic_dielectric_constant": 2.36, "static_dielectric_constant": 5.33, "mean_born_charges_e": {"Al": 2.77, "O": -1.64, "P": 3.44, "Si": 3.12}}, "run_times": ["r²SCAN+rVV10 relaxation, perturbation theory with a field and Allen–Feldman sums in our DFT code (96 atoms): 367 s on 16 vCPUs (AMD EPYC)."]}